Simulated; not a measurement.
{"formula": "TaF5", "space_group": "Pnma", "property": "relaxed structure and formation energy", "method": {"name": "r²SCAN+rVV10", "program": "dft", "known_error": "On crystals of molecules or chains in our tests, it missed measured formation enthalpies by 0.07 eV per atom and volumes by 3% on average; but in 131 F-rich crystals, r²SCAN+rVV10, mostly without a U, made every volume smaller than the measured one, by 6% on average. Its competing phases and elements may have used any of our builds. Put on one zero, their energies agreed within 0.13 meV per atom in nine of ten, but about one magnetic run in fifty ended in another state."}, "notes": ["A learned potential took the relaxation's first steps, and DFT finished it. No distortion of lower symmetry was looked for, except any that an order of spins or orbitals brings, so the crystal may be unstable against one.", "The values with spin–orbit coupling rest on a further run, with no atom moved. All the others leave it out.", "The hull is built from a list of measured and predicted phases of these elements, in the same method. Most of those were relaxed by a learned potential and then loosely by DFT, which in a few left the potential's cell as it was.", "In our tests the cohesive energies of 22 transition metals missed by 0.4 eV per atom on average, and a compound carries its elements' errors in proportion.", "A label such as F1 counts that element's sites, in the structure's order.", "The formation energy is relative to bcc Ta and F₂ molecules.", "The gap of a halide in r²SCAN+rVV10 is typically 25 to 35% too narrow, by our tests."], "values": {"formation_energy_eV_per_atom": -3.46, "energy_above_hull_meV_per_atom": 28, "cohesive_energy_eV_per_atom": 5.59, "band_gap_eV": 6.54, "gap_is_direct": true, "least_direct_gap_eV": 6.54, "density_g_per_cm3": 4.94, "volume_Å3_per_atom": 15.44, "magnetic_order": "none", "formation_energy_with_spin_orbit_eV_per_atom": -3.457, "band_gap_with_spin_orbit_eV": 6.49, "least_direct_gap_with_spin_orbit_eV": 6.49, "dimensions_of_bonding": 1, "is_polar": false, "nearest_neighbours_Å": {"Ta–F": 1.82}, "neighbours": {"Ta": "6 F at 1.82 to 2.10 Å [TaF₆ octahedron, uneven bonds, angles 82 to 98°]", "F1": "1 Ta at 1.83 Å", "F2": "1 Ta at 1.82 Å", "F3": "2 Ta at 2.04 and 2.10 Å (155° apart)", "F4": "1 Ta at 1.87 Å"}, "lowest_mixture_of_other_formulas": [{"formula": "TaF4", "space_group": "P2_1/c", "share_of_atoms": 0.833, "formation_energy_eV_per_atom": -3.222, "structure_is_by_analogy": true}, {"formula": "F2", "space_group": "Cmce", "share_of_atoms": 0.167, "formation_energy_eV_per_atom": -0.092, "structure_is_from": "the Materials Project"}], "energy_above_that_mixture_meV_per_atom": -760}, "measured": ["Measured on TaF5 (monoclinic, C2/m): density 5.19 g/cm³ (calculated from X-ray cell).", "Measured on TaF5 (monoclinic, C2/m): density 5.19 g/cm³ (single crystal).", "Measured on TaF5 (C2/m): density 4.981 g/cm³ (288 K, printed as specific gravity).", "Measured on TaF5 (C2/m): formation enthalpy -1903 kJ/mol, or -3.288 eV per atom (at 298 K).", "Measured on TaF5 (C2/m): formation enthalpy -1903 kJ/mol (at 298 K).", "Measured on TaF5 (monoclinic, C2/m): formation enthalpy -1904 kJ/mol.", "Measured on TaF5 (C2/m): volume 14.23 Å³/atom (diffraction)."], "structure": {"cell": {"a": 5.331, "b": 8.671, "c": 8.018}, "sites": [["Ta", "4c", 0.2348, 0.25, 0.06], ["F", "4c", 0.0502, 0.25, 0.5305], ["F", "4c", 0.0564, 0.25, 0.8659], ["F", "4c", 0.425, 0.25, 0.2898], ["F", "8d", 0.2244, 0.0383, 0.1026]], "relaxed_in": "r²SCAN+rVV10", "before_relaxation": {"source": "a guess, made by putting other elements into another crystal's structure, and relaxing or resizing it with learned potentials", "space_group": "Pnma", "cell": {"a": 5.508, "b": 9.027, "c": 8.267}, "sites": [["Ta", "4c", 0.2361, 0.25, 0.0678], ["F", "4c", 0.0403, 0.25, 0.5234], ["F", "4c", 0.0617, 0.25, 0.8795], ["F", "4c", 0.4321, 0.25, 0.2886], ["F", "8d", 0.2298, 0.0461, 0.1079]]}}, "notes_on_the_results": {"notes": ["Through its 6 F, Ta shares corners with 2 Ta (Ta–F–Ta 155°).", "The strongest bonds, judged by their lengths, form chains, and the shortest contact between those is F–F at 2.69 Å.", "The crystal lies 28 meV per atom above another structure of this formula, a measured one (COD 1528377) in space group C2/m. That structure has a formation energy of −3.488 eV per atom and 13.2 Å³ per atom, and is listed with 24 atoms in its primitive cell. On its own mesh of k-points, that structure's gap is 6.3 eV in r²SCAN+rVV10.", "No moments survive from a start with parallel spins.", "The band gap is direct, at Γ."]}, "run_times": {"relaxation_and_ground_state": ["The learned potential PET-MAD, first guess at the structure, which DFT may not use (24 atoms): 11 s on 4 vCPUs (AMD EPYC).", "r²SCAN+rVV10 single point, 2 runs (24 atoms): 7 s (16 k-points) and 18 s (24 k-points, spin-polarised) on 4 vCPUs (AMD EPYC).", "r²SCAN+rVV10 relaxation, 2 runs (24 atoms): 11 s (120 k-points, 2 steps) and 13 s (24 k-points, 10 steps) on 16 vCPUs (AMD EPYC).", "r²SCAN+rVV10 single point with band energies (24 atoms, 24 k-points, bands at 54 k-points): 12 s on 16 vCPUs (AMD EPYC).", "r²SCAN+rVV10 single point with band energies (24 atoms, 24 k-points, bands at 4 k-points): 8 s on 4 vCPUs (AMD EPYC).", "r²SCAN+rVV10+SOC single point with band energies (24 atoms, 16 k-points, bands at 13 k-points): 14 s on 16 vCPUs (AMD EPYC).", "Together these used 16 vCPU-minutes."]}}